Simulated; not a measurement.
{"step": "Rh(cod)(Cp)* → Rh(Cp)* + cod*", "covered_by": "NH*, 9 in the cell, or 5.7 a nm²", "abbreviations": {"cod": "1,5-cyclooctadiene, C8H12", "Cp": "cyclopentadienyl, C5H5"}, "face": "Rh(111)", "about": "Part of a network of reactions for the thermal atomic layer deposition of Rh on itself. The slab was cut from the crystal at rev-vdW-DF2's lattice (a = 3.811 Å), and is 6.6 Å thick, with its lowest 50% of atoms held. In rev-vdW-DF2's tests of this slab with Cl, CO and an adatom, a finer k-mesh than the energies' moved an energy of adsorption by up to 0.01 eV (0.6%), a wider cell (where the site was the same) by 0.04 eV (2.1%), and more held layers by 0.06 eV (3.0%), where the percentages are of those energies' mean size. The clean slab has no moment in rev-vdW-DF2, but r²SCAN+rVV10 has a magnetic state that is 3 meV an atom lower, which isn't used.", "method": "Plane-wave PAW DFT in our DFT code. rev-vdW-DF2 made the structures and vibrations, from starts that learned potentials proposed, and r²SCAN+rVV10, optB88-vdW and RPBE are single points on those structures. optB88-vdW is close kin to rev-vdW-DF2, so their agreement shows little. RPBE has no dispersion, so it binds large fragments too weakly, to the slab and to each other. A star marks what is adsorbed. Energies are electronic, with no zero-point energy unless they say so. PET-MAD ran with D3 dispersion. The slab is Rh100, with its lowest 50 atoms held, in a cell of 1.57 nm² by 27.5 Å, with a dipole correction. Its k-mesh is 2×2 shifted for structures and 3×3 for energies, which are extrapolated from a Gaussian smearing of 0.2 eV. Each energy had a search for lower electronic states. rev-vdW-DF2's also tested for a magnet, and the other methods have spin only where it found one. In a bond or a structure the slab's atoms are marked (s) and the layer's (l), and z is from the slab's highest atom under the layer alone. Atoms count as bonded within 1.22 times the sum of their covalent radii plus 0.1 Å, and hollows of different stacking aren't told apart. Wavenumbers are with the slab held still, so by the reduced mass the stretch of a bond to one of its atoms is too low, by up to about half where that atom is much the lighter. The layer is held still too, so the stretch of a heavy atom's bond to one of its light atoms can be several times too low. The layer's copies are spectators, and whatever the equation names is added to them. Every structure has that same count, which stay whole on the slab but are arranged anew, and its energy is taken against the layer alone, as its own search arranged it, which needn't be the lowest way. What is added can squeeze the spectators into the rest of a small cell, which can cost more than on a wide face at this coverage. Only a metal atom that is added, bare or in a complex, may bond to spectators, and not if one of its ligands is their like. Any other bond to one counts as another species, and so as another step. Whether such a layer would form, or last at a process's temperature, isn't tested here. Each reactant and product is at its lowest found, in a cell of its own with the whole layer. But Rh(cod)(Cp)* was sought by landing the free molecule, so a lower form may lie behind a barrier. A path may pass through such a form, and the values still count from the given one.", "the_layer_alone_in_rev-vdW-DF2": {"copies_by_their_bonds": {"N to 3 Rh": 9}}, "search": "The learned potential PET-MAD began 32 scans, tried tops in 80 further arrangements of the spectators, and refined the lowest. DFT tried 2 of its lowest paths, and a lower one may exist. Moves between sites, of the spectators too, are taken to be faster than the step.", "known_errors": ["Against 15 barriers of small molecules on Ru, Rh, Ir and NiAl, derived from measurements (three are those of functionals that match molecular beams, one of them RPBE), the mean absolute error was 0.41 eV (46% of the mean size) in rev-vdW-DF2, 0.50 (55%) in r²SCAN+rVV10, 0.35 (39%) in optB88-vdW and 0.16 (18%) in RPBE. On average rev-vdW-DF2 put the 7 from the gas 0.56 eV (77%) too low, the 5 splittings on the surface 0.29 eV (31%) too low and the 3 recombinations 0.28 eV (22%) too high. In rev-vdW-DF2, 29 differences between them of over 0.2 eV (0.87 on average) were 58% off, and 86% had the right sign. So rev-vdW-DF2 missed our pass mark (0.2 eV and 25%, with differences under 50% off and 85% right in sign). RPBE met it. Trends between faces are barely tested. No measured case had a halogen, a precursor or a large ligand, or was on Mo or a silicide.", "In all 26 whole reactions that were checked against tabulated enthalpies (of metal halides, carbonyls and RuO₄), all four methods put the way from the gaseous precursor to the film too far uphill, by a mean 1.6 to 1.9 eV a molecule (47% to 57% of the mean size). Their spread doesn't show this error, and how it's shared among the steps is unknown.", "That check is of clean faces. Among spectators only two values were checked, water's binding among O on Ru and CO's barrier to burning among O on Rh (with 0.44 of a layer, against the measured 0.5), and the mean absolute error was 0.18 eV (20% of the mean size) in rev-vdW-DF2, 0.33 (37%) in r²SCAN+rVV10, 0.18 (21%) in optB88-vdW and 0.27 (30%) in RPBE. These are too few for a pass.", "A lower arrangement may exist. A fragment that is no step's reactant has seldom had such a start.", "Of 161 random states and tops on covered faces, a search twice as long from another seed found one lower by over 0.1 eV for 29 (18%), by 1.12 eV at most, and only a higher one for 25. It found one for 1 of the 2 that had none.", "In 14 random cases with no spin in the narrower cells, VASP's r²SCAN+rVV10 gave the saddles' heights over their two ends within 0.008 eV of this program's on average (1.0% of their mean size), and 0.04 eV at worst."], "outcome": "The top is a saddle that was converged on DFT's forces, with a negative curvature along its mode. DFT relaxations from its two sides gave the structures before and after it. Those could stop at 0.05 eV/Å, so either may be a shelf and no true minimum. It's the highest point of a path of several stages, not all of which DFT followed.", "top_above_the_reactants_eV": {"covered": {"rev-vdW-DF2": 2.38, "r²SCAN+rVV10": 2.43, "optB88-vdW": 2.2, "RPBE": 2.84, "range": "0.64 eV, 26% of their mean size (0.23 eV without RPBE)"}, "clean": {"rev-vdW-DF2": 1.72, "r²SCAN+rVV10": 1.81, "optB88-vdW": 1.58, "RPBE": 2.06}}, "top_above_the_free_molecule_eV": {"covered": {"rev-vdW-DF2": 1.33, "r²SCAN+rVV10": 1.15, "optB88-vdW": 0.95, "RPBE": 3.12, "range": "2.17 eV, 133% of their mean size (0.38 eV without RPBE)", "signs": "agree"}, "clean": {"rev-vdW-DF2": 0.18, "r²SCAN+rVV10": -0.12, "optB88-vdW": 0.08, "RPBE": 2.24}}, "rise_of_the_top_from_the_clean_face_eV": {"rev-vdW-DF2": 1.15, "r²SCAN+rVV10": 1.27, "optB88-vdW": 0.87, "RPBE": 0.88, "range": "0.40 eV, 38% of their mean size (0.40 eV without RPBE)", "signs": "agree"}, "rates": {"about": "By transition-state theory, at kT/h over the highest in free energy of the top and the two sides, with no tunnelling, diffusion or count of equivalent paths. Where two fragments meet, a constant is per site, and is to be multiplied by both coverages. The adsorbate's atoms vibrate harmonically on a rigid slab, with imaginary modes and those under 50 cm⁻¹ raised to that, which understates the entropy of what is loosely bound. They leave out the layer's own vibrations and the entropy of its arrangements. The products apart have no energy here, so no rise to them is counted.", "°C": [200, 300, 400], "forward": {"rev-vdW-DF2_zero_point_change_to_the_top_eV": -0.05, "rev-vdW-DF2_prefactor_over_the_top_at_300_°C_per_s": "1.1e+13", "log10_rate_constant_per_s": {"rev-vdW-DF2": [-11.8, -7.4, -4.3], "r²SCAN+rVV10": [-12.3, -7.8, -4.6], "optB88-vdW": [-9.9, -5.8, -2.9], "RPBE": [-16.8, -11.5, -7.8], "range": [6.9, 5.7, 4.9], "range_without_RPBE": [2.4, 2.0, 1.7]}}, "from_the_gas": {"about": "Of an ideal gas that is trapped at every collision, and then either leaves or takes this step, on 15 sites a nm². It assumes a free way to where the path begins, which may be a ready hole in the layer, so the real chance may be orders of magnitude lower.", "collisions_per_site_and_s_at_10_Pa": [4900.0, 4400.0, 4100.0], "log10_chance_per_collision_if_the_way_in_is_free": {"rev-vdW-DF2": [-19.3, -16.6, -14.7], "r²SCAN+rVV10": [-17.3, -15.0, -13.3], "optB88-vdW": [-15.2, -13.3, -11.9], "RPBE": [-38.3, -32.3, -28.1], "range": [23.1, 19.0, 16.2], "range_without_RPBE": [4.1, 3.3, 2.8]}}}, "in_rev-vdW-DF2": {"apart": {"Rh(cod)(Cp)*": "it lies clear of the slab"}, "along_the_path": {"before": {"eV_against_the_top_on_the_structures_mesh": -0.12, "parting_Rh1–C14_Å": 2.22, "bonded": "no bond to the slab; Rh to a spectator's N"}, "top": {"eV_against_the_top_on_the_structures_mesh": 0.0, "parting_Rh1–C14_Å": 2.41, "bonded": "no bond to the slab; Rh to a spectator's N"}, "after": {"eV_against_the_top_on_the_structures_mesh": -1.87, "parting_Rh1–C14_Å": 5.35, "bonded": "Rh to 3 Rh; Rh to a spectator's N"}}, "at_the_top": {"bonds_to_the_slab_Å": "none, and the nearest contact is 2.42 Å", "own_bonds_Å": {"C2–C4": 1.34, "C4–C6": 1.5, "C6–C9": 1.54, "C9–C12": 1.49, "Rh1–C14": 2.41, "C12–C14": 1.37, "C14–C16": 1.52, "C2–C19": 1.5, "C16–C19": 1.54, "Rh1–C22": 2.2, "Rh1–C24": 2.28, "C22–C24": 1.44, "Rh1–C26": 2.35, "C24–C26": 1.41, "Rh1–C28": 2.31, "C26–C28": 1.45, "Rh1–C30": 2.26, "C22–C30": 1.44, "C28–C30": 1.41}, "bader_charge_e": 0.39, "bader_charges_e": {"Rh1": 0.52, "C2": -0.06, "C4": -0.05, "C6": 0.05, "C9": 0.03, "C12": -0.07, "C14": -0.08, "C16": 0.06, "C19": 0.05, "C22": -0.11, "C24": -0.07, "C26": -0.08, "C28": -0.1, "C30": -0.09}, "work_function_eV": {"the_layer_alone": 3.68, "with_it": 3.25}, "wavenumbers_cm-1": "42i 44 50 59 68 93 100 112 117 124 151 177 187 212 242 246 276 296 302 329 344 455 510 529 538 633 678 701 723 745 756 767 795 799 800 816 836 867 876 879 900 950 970 977 986 997 1006 1011 1032 1039 1052 1097 1109 1141 1176 1202 1235 1239 1244 1268 1294 1319 1325 1334 1335 1353 1367 1379 1389 1399 1404 1429 1432 1468 1558 1668 2781 2894 2900 2935 2945 2950 2968 2994 3005 3024 3031 3063 3068 3109 3131 3134 3156", "to_the_nearest_spectators_Å": ["Rh1–N(l) 2.03", "H7–H(l) 2.07", "H10–H(l) 2.14"], "structure_Å": "Rh1 0.00 0.00 3.07; C2 1.66 3.66 4.26; H3 2.70 3.78 3.92; C4 0.76 4.49 3.71; H5 1.14 5.17 2.94; C6 -0.73 4.53 3.93; H7 -1.11 5.49 3.56; H8 -0.98 4.51 5.00; C9 -1.50 3.44 3.17; H10 -2.57 3.72 3.19; H11 -1.25 3.47 2.09; C12 -1.48 2.03 3.67; H13 -2.30 1.43 3.24; C14 -0.86 1.49 4.76; H15 -1.34 0.60 5.17; C16 0.08 2.17 5.74; H17 -0.43 3.04 6.18; H18 0.22 1.48 6.59; C19 1.49 2.58 5.28; H20 2.07 2.87 6.18; H21 2.00 1.68 4.89; C22 1.19 -1.84 2.92; H23 1.54 -2.22 1.96; C24 -0.05 -2.23 3.54; H25 -0.80 -2.87 3.07; C26 -0.13 -1.60 4.79; H27 -0.95 -1.68 5.50; C28 1.07 -0.80 4.95; H29 1.31 -0.21 5.84; C30 1.90 -0.98 3.82; H31 2.87 -0.53 3.65; N(l) -1.23 -0.14 1.47; H(l) -0.27 6.71 2.11; H(l) -4.38 4.13 2.11"}}, "notes": ["Rh(cod)(Cp)* is bound differently on the clean face (C to 1 Rh (×5)), so the two faces' values are of unlike states.", "On the clean face, the reactants are still whole on both sides of the saddle, so it only changes how they're bound.", "In RPBE the reactant lies above the free molecule at this structure, so barriers and rates from that state mean little there."], "run_times": ["a search for a fragment's layers with the learned potential PET-MAD (162 atoms): 2,649 s on 16 vCPUs (AMD EPYC).", "anneals by molecular dynamics, and relaxations with a learned potential, and not DFT (118 atoms): 111 s on one shared H100.", "relaxations with a learned potential, and not DFT (118 atoms): 1 s on one shared H100.", "rev-vdW-DF2 relaxation of a slab in our DFT code, 4 runs (118 atoms): 83 to 121 s each on 16 vCPUs (AMD EPYC).", "rev-vdW-DF2 single point on a slab in our DFT code, with a search for lower electronic states, 4 runs (118 to 149 atoms): 78 to 1,152 s each on 16 vCPUs (AMD EPYC).", "a search for a fragment's poses with the learned potential PET-MAD (131 atoms): 1,422 s on 16 vCPUs (AMD EPYC).", "a search for a step's saddles with the learned potential PET-MAD, 2 runs (131 to 149 atoms): 3,427 to 5,758 s each on 16 vCPUs (AMD EPYC).", "a search for a fragment's poses among spectators with the learned potential PET-MAD (149 atoms): 776 s on 16 vCPUs (AMD EPYC).", "rev-vdW-DF2 search for a saddle and its ends in our DFT code, with the learned potential PET-MAD choosing the steps (149 atoms): 2,533 s on 16 vCPUs (Intel Xeon).", "r²SCAN+rVV10 single point on a slab in our DFT code, with a search for lower electronic states, 2 runs (118 to 149 atoms): 404 to 411 s each on 16 vCPUs (AMD EPYC).", "optB88-vdW single point on a slab in our DFT code, with a search for lower electronic states, 2 runs (118 to 149 atoms): 148 to 157 s each on 16 vCPUs (AMD EPYC).", "RPBE single point on a slab in our DFT code, with a search for lower electronic states, 2 runs (118 to 149 atoms): 94 to 116 s each on 16 vCPUs (AMD EPYC).", "rev-vdW-DF2 force constants of an adsorbate by finite differences in our DFT code, 6 runs (149 atoms): 1,795 to 5,921 s each on 16 vCPUs (Intel Xeon)."]}